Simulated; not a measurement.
{"property": "adsorption energy beyond DFT", "adsorbate": "TiCl4", "adsorbate_name": "titanium tetrachloride", "adsorbate_formula": "Cl4Ti", "surface": "bare Mo(110)", "series": ["Adsorption of compounds of Ti on bare Mo(110), changing the ligands", "Adsorption of the compounds MCl4 on bare Mo(110), changing the central atom M", "Adsorption of TiCl4 on the close-packed faces of bare metals, changing the metal", "Adsorption of TiCl4 on the metals, nitrides and oxides that meet in selective deposition, changing the surface"], "definition": "The energy of the slab with one adsorbate, less those of the relaxed clean slab and the free adsorbate, so that a negative one means binding. It has no zero-point, thermal or spin–orbit term.", "slab": "The slab was cut from the bulk crystal, with 4 atomic layers. The lowest 2 are held at the bulk's places. Its cell has 64 Mo, and one adsorbate on one side, which is 0.89 per nm².", "structures": "A value beyond DFT is from single points on r²SCAN+rVV10's lattice and structures, and not at its own minimum. The structure with the adsorbate is the lowest found in which it stays whole, from poses that learned potentials proposed. Its Ti is bonded to 2 Mo of the surface; 2 of its Cl are each bonded to 3 Mo of the surface; 2 of its Cl are each bonded to 1 Mo of the surface.", "methods": {"RPA": "Exact exchange and the RPA's correlation on PBEsol's orbitals, with PAW, cutoffs of 570 eV for the orbitals and 200 eV for the response, and the DFT code's own corrections for that cutoff and for the mesh. It takes the whole slab, without spin, in a cell 22 Å high, with a shifted 2×2 mesh, and the free adsorbate in a box. The slab has Fermi–Dirac smearing of 0.1 eV.", "the functionals": "Plane-wave PAW DFT, with a dipole correction and Gaussian smearing of 0.2 eV, extrapolated to none. r²SCAN+rVV10 relaxed the slabs at a cutoff of 570 eV with a Γ-centred 3×3 mesh. rev-vdW-DF2 and vdW-DF2 each relaxed the lowest structure and its references again, with no search of its own (so a looser form may be lower in it) and with the slab scaled to its own lattice, at 510 eV (570 for vdW-DF2). The free adsorbate is in a box, at Γ with 0.01 eV of smearing. The DFT code's cutoffs are the middle of a smooth edge, and its single points have its search for lower electronic states. The slab's runs have no spin, and that with the adsorbate was tested for a magnetic state."}, "known_errors": {"beyond DFT": "This sort of face and adsorbate is unchecked against measurements. Against 16 measured energies of NH₃ and small organic molecules on Cu, Ag, Au and Pt, RPA erred by 0.12 eV (18%) on average, and missed our marks for changes between like cases; r²SCAN+rVV10 erred by 0.22 eV (31%) in the same cases. In tests of convergence alone, a finer mesh or a higher response cutoff moved the RPA by 0.01 eV (1%) on average.", "the functionals": "Against 16 measured energies of NH₃ and small organic molecules on Cu, Ag, Au and Pt, r²SCAN+rVV10 failed our check. It missed them by 0.22 eV on average (31% of their mean), always binding too strongly, and changes between like cases by 0.22 eV (42%). The other methods' errors in the energies were 11% in rev-vdW-DF2, 34% in vdW-DF2 and 55% in RPBE (4 cases). None of those adsorbates had Cl or Ti. Against the RPA on its own structures, on Cu, Ru, Mo and TiN, r²SCAN+rVV10 bound molecules more strongly by 0.42 eV on average (44%, in 38 cases), and atoms and radicals by 0.45 eV (12%, in 17). rev-vdW-DF2 did so by 21% and 13%. In 70 random cases, two searches that were at least as thorough as this one differed by over 0.05 eV in five (by up to 1.2 eV, or about 50%), and in a sixth only one of them found a minimum with the molecule whole. So a lower structure is missed in a few per cent or more. In 25 cases, 1.3 to 2 times the area moved the energy by 0.02 eV on average (1%), and 0.19 at most. On ten metallic faces two more held layers moved CO's and O's energies by 0.06 eV on average (2%), and by 0.13 at most."}, "notes": ["In r²SCAN+rVV10 the search also met a lower product of a reaction, so the whole adsorbate is at best metastable."], "doubts": ["Some of these results are doubtful; see the notes after them."], "adsorption_energy_eV": {"RPA": -3.86, "r²SCAN+rVV10": -3.96, "rev-vdW-DF2": -3.58, "vdW-DF2": -2.34}, "agreement": "All the methods agree on the sign.", "structure": {"about": "In Å, from the slab's nearest atom, with z along the outward normal.", "cell_ang": [[10.891, 0.0, 0.0], [-3.63, 10.268, 0.0], [0.0, 0.0, 28.0]], "adsorbate": ["Ti 0.42 -1.31 2.16", "Cl 2.36 -0.04 2.72", "Cl -1.52 -2.57 2.72", "Cl 1.97 -3.40 2.14", "Cl -1.12 0.79 2.13"], "nearest_atoms_of_the_slab": ["Mo 0.00 0.00 0.00", "Mo 0.85 -2.62 0.00", "Mo -1.83 -2.61 0.19", "Mo 2.68 -0.01 0.19", "Mo -0.98 2.59 0.09", "Mo 1.83 -5.21 0.09", "Mo -2.78 0.02 0.08", "Mo 3.63 -2.64 0.08", "Mo -3.70 2.57 0.05", "Mo 4.55 -5.18 0.05", "Mo 1.80 2.56 0.02", "Mo -0.96 -5.17 0.02"]}, "notes_on_the_results": {"doubts": ["It counts as whole, but has 2 Ti–Cl bonds stretched by over 18%, and so has gone part of the way to a reaction."]}, "run_times": ["the RPA on PBEsol's orbitals, in the DFT code, 2 runs (64 to 69 atoms): 167 to 184 s each on one H200.", "the RPA on PBEsol's orbitals, for the free adsorbate, in the DFT code (5 atoms): 21 s on one H200."]}